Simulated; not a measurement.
{"formula": "NaNbN2", "space_group": "R-3m", "property": "Bader charges", "method": {"name": "r²SCAN, with Bader's analysis of the density", "program": "our DFT code", "known_error": "In our tests on over 100 crystals, our DFT code's and VASP's mean charges of an element differed by 0.01 e in the median, and by about 0.3 e at most, in perchlorates, where our DFT code's match a calculation with all the electrons."}, "notes": ["A Bader charge is not an oxidation state: in a salt it's usually smaller, and in an alloy it also counts how the atoms share the space.", "Our own script averages the atoms' charges, and gives any maximum of the density on a bond between two like atoms of a non-metal or metalloid to those atoms.", "The remaining notes are on the crystal's structure and ground state.", "A real form can lie above another if it is made at high pressure or temperature. DFT can also misrank two forms, as r²SCAN puts rutile above anatase, and hcp Co above bcc.", "The gap in r²SCAN is typically 20 to 30% too narrow, by our tests."], "structure": {"cell": {"a": 3.126, "c": 16.883}, "sites": [["Na", "3a", 0, 0, 0], ["Nb", "3b", 0, 0, 0.5], ["N", "6c", 0, 0, 0.2312]], "relaxed_in": "r²SCAN", "starting_structure": "a calculated one from the Materials Project"}, "values": {"mean_charges_e": {"Na": 0.85, "Nb": 2.44, "N": -1.65}, "mean_basin_volumes_Å3": {"Na": 7.9, "Nb": 9.8, "N": 14.9}}, "ground_state": {"method": "r²SCAN", "program": "our DFT code", "energy_above_hull_meV_per_atom": 12, "magnetic_order": "none"}, "notes_on_the_results": {"notes": ["The remaining notes are on the crystal's structure and ground state.", "The crystal lies 12 meV per atom above another structure of this formula, one from our own calculations in space group P2/c."]}, "run_times": {"this_property": ["Our DFT code, r²SCAN single point with Bader charges (4 atoms, 864 k-points): 5 s on 4 vCPUs (AMD EPYC)."]}}